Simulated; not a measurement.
{"formula": "Sr6IrPd", "space_group": "C2/m", "property": "electric field gradients and quadrupole couplings", "method": {"name": "r²SCAN+rVV10", "program": "our DFT code", "known_error": "These runs use's own PAW data, which differ from the ground state's."}, "notes": ["The gradients are for atoms at rest. Vzz is the tensor's principal value of largest size. A coupling is the size of eQVzz/h, for the isotope's tabulated quadrupole moment Q (Stone, IAEA, INDC(NDS)-0833, 2021). A site's number counts its element's sites in the structure's order.", "Spin–orbit coupling is left out, which can move the gradients at and beside Ir. In our tests it moved some heavy elements' by next to nothing, and Bi's in Bi₂Se₃ by over half."], "caution": "Some of these results are doubtful; see the notes after them.", "values": {"sites": {"Sr1": {"Vzz_1e21_V_per_m2": -7.92, "asymmetry": 0.03, "isotope": "87Sr", "quadrupole_coupling_size_MHz": 58.4, "highest_NQR_line_MHz": 9.73}, "Sr2": {"Vzz_1e21_V_per_m2": 3.62, "asymmetry": 0.81, "isotope": "87Sr", "quadrupole_coupling_size_MHz": 26.7, "highest_NQR_line_MHz": 4.2}, "Ir": {"Vzz_1e21_V_per_m2": 1.59, "asymmetry": 0.72, "Vzz_axis": "at 43° to its shortest bond (to Sr)", "isotope": "191Ir", "quadrupole_coupling_size_MHz": 31.5, "highest_NQR_line_MHz": 17.0}, "Pd": {"Vzz_1e21_V_per_m2": -1.66, "asymmetry": 0.45, "isotope": "105Pd", "quadrupole_coupling_size_MHz": 26.4, "highest_NQR_line_MHz": 7.65}}}, "structure": {"cell": {"a": 7.417, "b": 12.713, "c": 7.407, "beta": 107.28}, "sites": [["Sr", "4i", 0.2482, 0, 0.7574], ["Sr", "8j", 0.2398, 0.1574, 0.245], ["Ir", "2a", 0, 0, 0], ["Pd", "2d", 0, 0.5, 0.5]], "relaxed_in": "r²SCAN+rVV10", "starting_structure": "a calculated one from the Alexandria database"}, "ground_state": {"method": "r²SCAN+rVV10", "program": "our DFT code", "energy_above_hull_meV_per_atom": 36, "magnetic_order": null}, "notes_on_the_results": {"notes": ["At Ir, a coarser mesh of k-points changes the gradient by 8%.", "By Löwdin's projections in our DFT code, Ir's d orbitals hold 8.39 electrons, and dxy + dx²−y² − (dxz + dyz)/2 − dz² is −0.01, with z along the axis of Vzz. These counts move charge from anions to cations, so they compare only between sites with like neighbours, and to about 0.03 electron. A positive imbalance makes Vzz more positive, but uneven p orbitals, which aren't counted, often outweigh it.", "The gradient at Pd is what is left of large parts that cancel. In our repeats of gradients over 0.3 × 10²¹ V/m² that passed our other checks, our DFT code's and VASP's sizes differed by over a quarter at 3 of 36 sites of Pd.", "The gradient at Ir is less sure than the known error says.", "At Sr1, Sr2 and Pd, a coarser mesh of k-points may change the gradient by up to a quarter, or by 0.04 × 10²¹ V/m² where it is small.", "Where the asymmetry is near 1, Vzz's sign and axis say little."]}, "run_times": {"this_property": ["Our DFT code, r²SCAN+rVV10 single point with electric field gradients (8 atoms, 11×11×11 k-mesh): 89 s on 16 vCPUs (Intel Xeon).", "Our DFT code, r²SCAN+rVV10 single point with electric field gradients on a coarser k-mesh as a check (8 atoms, 576 k-points): 1.9 min on 4 vCPUs (Intel Xeon).", "Our DFT code, r²SCAN+rVV10 single point (8 atoms, 288 k-points): 18 s on 16 vCPUs (AMD EPYC).", "Together these used 36 vCPU-minutes."]}}